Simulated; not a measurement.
{"series": "As on Se's site in different crystals", "what_changes": "the host, in order of its band gap", "about": "These values are gathered from the members' own records, and the series may have further members that aren't given here. A pair of members is compared in the methods that have both. The methods disagree on it if two put it in opposite orders, each by more than any stated margin, and it's otherwise too close to tell if one is within that margin. Signs are counted likewise. A percentage is null where the mean size is within the margin. Agreement between methods doesn't show that they're right.", "quantities": [{"quantity": "the donor level, at which it stops being positive, in eV below the conduction-band bottom", "methods_and_checks": ["Each member is one guest atom in a supercell at one k-point, corrected for the cell's size, and usually by a larger cell in r²SCAN, which in narrow gaps has four. With VASP its structures were searched for in PBEsol and relaxed in r²SCAN, with rVV10 where that is named. The hybrids HSE06 and DD-RSH-CAM, in our DFT code, start mainly from those and from each other's, and r²SCAN's levels are set against HSE06's band edges, so the three aren't independent. Spin–orbit coupling is left out. Where an element has several sites, members may be on different ones. A value that isn't settled is left out, and the members' own records have further doubts. On 104 measured levels r²SCAN was 14% of the gap off on average, which passed our mark. It missed on 3d metals on a site and in Ge. On 105 measured levels HSE06 was 13% of the gap off on average, which passed our mark. It missed on 3d metals on a site, on interstitials and in Ge. On 98 measured levels DD-RSH-CAM was 16% of the gap off on average, which passed our mark. It missed on 3d metals on a site, on interstitials, in Ge, on single acceptors, on interstitial hydrogen and on 3d metals. The tests of the method as it's run here weren't blind: the calculation, and our rules for which values count, were refined after results on those cases had been seen, though nothing was fitted to them. In earlier blind tests against measurement, all three passed our mark on hydrogen and missed it on single donors, and r²SCAN passed it on 3d metals and missed it on single acceptors. A level in the gap is never negative, so the tally of signs says nothing here."], "members": [{"member": "PbSe (Fm-3m)", "note": "None was found in each method."}, {"member": "Bi2Se3 (R-3m)", "note": "It is (+5/−1) in each method.", "r²SCAN+rVV10": 0.68, "HSE06": 0.59, "DD-RSH-CAM": 0.58}, {"member": "InSe (R3m)", "note": "None was found in r²SCAN+rVV10 and HSE06. It isn't settled in DD-RSH-CAM."}, {"member": "MoSe2 (P6_3/mmc)", "note": "None was found in each method."}, {"member": "GeSe (Pnma)", "note": "A spread carrier makes it less sure in HSE06. None was found in r²SCAN+rVV10 and DD-RSH-CAM.", "HSE06": 1.36}, {"member": "CdSe (P6_3mc)", "note": "It is (+3/0) in r²SCAN+rVV10.", "r²SCAN+rVV10": 1.51, "HSE06": 1.28, "DD-RSH-CAM": 1.55}, {"member": "Ge4Se3S (P-1)", "note": "None was found in each method."}, {"member": "Sb2Se3 (Pnma)", "note": "It is (+5/−1) in each method.", "r²SCAN+rVV10": 0.99, "HSE06": 0.98, "DD-RSH-CAM": 0.94}, {"member": "WSe2 (P6_3/mmc)", "note": "None was found in each method."}, {"member": "Ge4SeS3 (P-1)", "note": "None was found in each method."}, {"member": "GeSe2 (I-42d)", "r²SCAN+rVV10": 2.01, "HSE06": 2.01, "DD-RSH-CAM": 2.24}, {"member": "ZnSe (F-43m)", "note": "None is counted, though there may be one, in r²SCAN.", "HSE06": 2.26, "DD-RSH-CAM": 2.56}, {"member": "MgZn7Se8 (F-43m)", "r²SCAN": 2.37, "HSE06": 2.14, "DD-RSH-CAM": 2.56}, {"member": "MgZn3Se4 (P-43m)", "note": "It was also given starting structures that our other runs suggested, which other members may have lacked.", "r²SCAN": 2.41, "HSE06": 2.23, "DD-RSH-CAM": 2.64}, {"member": "Zn4SeS3 (P-43m)", "note": "It isn't settled in r²SCAN. It was also given starting structures that our other runs suggested, which other members may have lacked.", "HSE06": 2.64, "DD-RSH-CAM": 2.97}, {"member": "MgZnSe2 (P-4m2)", "note": "It was also given starting structures that our other runs suggested, which other members may have lacked.", "r²SCAN+rVV10": 2.69, "HSE06": 2.49, "DD-RSH-CAM": 2.9}], "agreement": {"margin": 0.05, "all methods": {"on_each_member's_sign": {"agree": 9, "disagree": 0}, "on_each_pair's_order": {"agree": 33, "disagree": 0, "too_close_to_tell": 3}}, "DD-RSH-CAM against HSE06": {"on_each_member's_sign": {"agree": 9, "disagree": 0}, "on_each_pair's_order": {"agree": 34, "disagree": 0, "too_close_to_tell": 2}, "mean_difference": 0.258, "mean_absolute_difference_as_percent_of_the_mean_size": 14.6, "mean_absolute_difference_in_changes_between_members_as_percent_of_their_mean_size": 23.6}, "r²SCAN+rVV10 against HSE06": {"on_each_member's_sign": {"agree": 5, "disagree": 0}, "on_each_pair's_order": {"agree": 10, "disagree": 0}, "mean_difference": 0.106, "mean_absolute_difference_as_percent_of_the_mean_size": 7.2, "mean_absolute_difference_in_changes_between_members_as_percent_of_their_mean_size": 13.5}, "r²SCAN against HSE06": {"on_each_member's_sign": {"agree": 2, "disagree": 0}, "on_each_pair's_order": {"agree": 0, "disagree": 0, "too_close_to_tell": 1}, "mean_difference": 0.205, "mean_absolute_difference_as_percent_of_the_mean_size": 9.4, "mean_absolute_difference_in_changes_between_members_as_percent_of_their_mean_size": 55.6}}}, {"quantity": "the acceptor level, at which it turns negative, in eV above the valence-band top", "methods_and_checks": ["Each member is one guest atom in a supercell at one k-point, corrected for the cell's size, and usually by a larger cell in r²SCAN, which in narrow gaps has four. With VASP its structures were searched for in PBEsol and relaxed in r²SCAN, with rVV10 where that is named. The hybrids HSE06 and DD-RSH-CAM, in our DFT code, start mainly from those and from each other's, and r²SCAN's levels are set against HSE06's band edges, so the three aren't independent. Spin–orbit coupling is left out. Where an element has several sites, members may be on different ones. A value that isn't settled is left out, and the members' own records have further doubts. On 104 measured levels r²SCAN was 14% of the gap off on average, which passed our mark. It missed on 3d metals on a site and in Ge. On 105 measured levels HSE06 was 13% of the gap off on average, which passed our mark. It missed on 3d metals on a site, on interstitials and in Ge. On 98 measured levels DD-RSH-CAM was 16% of the gap off on average, which passed our mark. It missed on 3d metals on a site, on interstitials, in Ge, on single acceptors, on interstitial hydrogen and on 3d metals. The tests of the method as it's run here weren't blind: the calculation, and our rules for which values count, were refined after results on those cases had been seen, though nothing was fitted to them. In earlier blind tests against measurement, all three passed our mark on hydrogen and missed it on single donors, and r²SCAN passed it on 3d metals and missed it on single acceptors. A level in the gap is never negative, so the tally of signs says nothing here."], "members": [{"member": "PbSe (Fm-3m)", "note": "A hydrogen-like model gives it in each method.", "r²SCAN+rVV10": 0.0, "HSE06": 0.0, "DD-RSH-CAM": 0.0}, {"member": "Bi2Se3 (R-3m)", "note": "It is (+5/−1) in each method.", "r²SCAN+rVV10": 0.12, "HSE06": 0.25, "DD-RSH-CAM": 0.17}, {"member": "InSe (R3m)", "note": "It is probably shallower than is given in r²SCAN+rVV10. A spread carrier makes it less sure in HSE06. It isn't settled in DD-RSH-CAM.", "r²SCAN+rVV10": 0.04, "HSE06": 0.15}, {"member": "MoSe2 (P6_3/mmc)", "note": "A hydrogen-like model gives it in r²SCAN+rVV10. A spread carrier makes it less sure in HSE06 and DD-RSH-CAM.", "r²SCAN+rVV10": 0.08, "HSE06": 0.12, "DD-RSH-CAM": 0.15}, {"member": "GeSe (Pnma)", "note": "It is probably shallower than is given in r²SCAN+rVV10. A spread carrier makes it less sure in HSE06 and DD-RSH-CAM.", "r²SCAN+rVV10": 0.04, "HSE06": 0.18, "DD-RSH-CAM": 0.22}, {"member": "CdSe (P6_3mc)", "r²SCAN+rVV10": 0.63, "HSE06": 0.6, "DD-RSH-CAM": 0.89}, {"member": "Ge4Se3S (P-1)", "note": "It is probably shallower than is given in r²SCAN+rVV10. A spread carrier makes it less sure in HSE06 and DD-RSH-CAM.", "r²SCAN+rVV10": 0.06, "HSE06": 0.19, "DD-RSH-CAM": 0.22}, {"member": "Sb2Se3 (Pnma)", "note": "It is (+5/−1) in each method.", "r²SCAN+rVV10": 0.42, "HSE06": 0.47, "DD-RSH-CAM": 0.44}, {"member": "WSe2 (P6_3/mmc)", "note": "A hydrogen-like model gives it in r²SCAN+rVV10. A spread carrier makes it less sure in HSE06 and DD-RSH-CAM.", "r²SCAN+rVV10": 0.09, "HSE06": 0.1, "DD-RSH-CAM": 0.14}, {"member": "Ge4SeS3 (P-1)", "note": "A spread carrier makes it less sure in DD-RSH-CAM.", "r²SCAN+rVV10": 0.14, "HSE06": 0.3, "DD-RSH-CAM": 0.33}, {"member": "GeSe2 (I-42d)", "r²SCAN+rVV10": 1.27, "HSE06": 1.35, "DD-RSH-CAM": 1.57}, {"member": "ZnSe (F-43m)", "note": "It rests on a trapped carrier's orbital in r²SCAN.", "r²SCAN": 0.75, "HSE06": 0.61, "DD-RSH-CAM": 0.93}, {"member": "MgZn7Se8 (F-43m)", "r²SCAN": 0.75, "HSE06": 0.67, "DD-RSH-CAM": 1.02}, {"member": "MgZn3Se4 (P-43m)", "note": "It was also given starting structures that our other runs suggested, which other members may have lacked.", "r²SCAN": 0.97, "HSE06": 0.95, "DD-RSH-CAM": 1.31}, {"member": "Zn4SeS3 (P-43m)", "note": "It rests on a trapped carrier's orbital in r²SCAN. It was also given starting structures that our other runs suggested, which other members may have lacked.", "r²SCAN": 1.04, "HSE06": 0.93, "DD-RSH-CAM": 1.35}, {"member": "MgZnSe2 (P-4m2)", "note": "It was also given starting structures that our other runs suggested, which other members may have lacked.", "r²SCAN+rVV10": 1.23, "HSE06": 1.22, "DD-RSH-CAM": 1.63}], "agreement": {"margin": 0.05, "all methods": {"on_each_member's_sign": {"agree": 13, "disagree": 0, "too_close_to_tell": 3}, "on_each_pair's_order": {"agree": 94, "disagree": 1, "too_close_to_tell": 21}}, "DD-RSH-CAM against HSE06": {"on_each_member's_sign": {"agree": 14, "disagree": 0, "too_close_to_tell": 1}, "on_each_pair's_order": {"agree": 95, "disagree": 1, "too_close_to_tell": 9}, "mean_difference": 0.162, "mean_absolute_difference_as_percent_of_the_mean_size": 33.4, "mean_absolute_difference_in_changes_between_members_as_percent_of_their_mean_size": 41.9}, "r²SCAN+rVV10 against HSE06": {"on_each_member's_sign": {"agree": 9, "disagree": 0, "too_close_to_tell": 3}, "on_each_pair's_order": {"agree": 49, "disagree": 0, "too_close_to_tell": 17}, "mean_difference": -0.0675, "mean_absolute_difference_as_percent_of_the_mean_size": 18.1, "mean_absolute_difference_in_changes_between_members_as_percent_of_their_mean_size": 17.1}, "r²SCAN against HSE06": {"on_each_member's_sign": {"agree": 4, "disagree": 0}, "on_each_pair's_order": {"agree": 4, "disagree": 0, "too_close_to_tell": 2}, "mean_difference": 0.0875, "mean_absolute_difference_as_percent_of_the_mean_size": 11.1, "mean_absolute_difference_in_changes_between_members_as_percent_of_their_mean_size": 30.5}}}, {"quantity": "formation energy from the elements at 0 K, with the Fermi level in mid-gap, in eV", "methods_and_checks": ["The guest comes from its element at 0 K, and any atom that it replaces returns to its own, so no compound limits their chemical potentials. The Fermi level is in the middle of HSE06's gap, and each method has its own lowest charge there. The elements have r²SCAN's structures and magnetic orders in each method, but for weak moments and moves worth under 0.05 eV, and any change that r²SCAN found in a larger supercell is added in each. Unless it's noted otherwise, the r²SCAN and rev-vdW-DF2 values are VASP's, shifted by our DFT code's difference from it on single points in r²SCAN. The HSE06 value comes from the same code and supercells as its levels, with no dispersion forces. The rev-vdW-DF2 value comes from single points in VASP on r²SCAN's structures and spins, at each charge within 0.5 eV of the lowest in r²SCAN. HSE06's and rev-vdW-DF2's formation energies haven't been checked against measurements."], "members": [{"member": "PbSe (Fm-3m)", "r²SCAN+rVV10": 1.33, "HSE06": 1.34, "rev-vdW-DF2": 1.21}, {"member": "Bi2Se3 (R-3m)", "r²SCAN+rVV10": 1.24, "HSE06": 1.26, "rev-vdW-DF2": 1.14}, {"member": "InSe (R3m)", "r²SCAN+rVV10": 1.41, "HSE06": 1.45, "rev-vdW-DF2": 1.24}, {"member": "MoSe2 (P6_3/mmc)", "r²SCAN+rVV10": 1.07, "HSE06": 0.98, "rev-vdW-DF2": 1.0}, {"member": "GeSe (Pnma)", "r²SCAN+rVV10": 0.93, "HSE06": 0.96, "rev-vdW-DF2": 0.89}, {"member": "CdSe (P6_3mc)", "r²SCAN+rVV10": 2.19, "HSE06": 2.29, "rev-vdW-DF2": 2.02}, {"member": "Ge4Se3S (P-1)", "r²SCAN+rVV10": 0.86, "HSE06": 0.9, "rev-vdW-DF2": 0.85}, {"member": "Sb2Se3 (Pnma)", "r²SCAN+rVV10": 1.02, "HSE06": 0.99, "rev-vdW-DF2": 0.99}, {"member": "WSe2 (P6_3/mmc)", "r²SCAN+rVV10": 1.05, "HSE06": 1.0, "rev-vdW-DF2": 1.01}, {"member": "Ge4SeS3 (P-1)", "r²SCAN+rVV10": 0.89, "HSE06": 0.93, "rev-vdW-DF2": 0.87}, {"member": "GeSe2 (I-42d)", "r²SCAN+rVV10": 1.27, "HSE06": 1.34, "rev-vdW-DF2": 1.17}, {"member": "ZnSe (F-43m)", "r²SCAN": 1.78, "HSE06": 1.91, "rev-vdW-DF2": 1.64}, {"member": "MgZn7Se8 (F-43m)", "r²SCAN": 1.81, "HSE06": 1.96, "rev-vdW-DF2": 1.69}, {"member": "MgZn3Se4 (P-43m)", "note": "It was also given starting structures that our other runs suggested, which other members may have lacked.", "r²SCAN": 2.1, "HSE06": 2.21, "rev-vdW-DF2": 1.93}, {"member": "Zn4SeS3 (P-43m)", "note": "It was also given starting structures that our other runs suggested, which other members may have lacked.", "r²SCAN": 1.93, "HSE06": 2.07, "rev-vdW-DF2": 1.77}, {"member": "MgZnSe2 (P-4m2)", "note": "It was also given starting structures that our other runs suggested, which other members may have lacked.", "r²SCAN+rVV10": 2.38, "HSE06": 2.46, "rev-vdW-DF2": 2.24}], "agreement": {"margin": 0.1, "all methods": {"on_each_member's_sign": {"agree": 16, "disagree": 0}, "on_each_pair's_order": {"agree": 96, "disagree": 0, "too_close_to_tell": 24}}, "rev-vdW-DF2 against HSE06": {"on_each_member's_sign": {"agree": 16, "disagree": 0}, "on_each_pair's_order": {"agree": 96, "disagree": 0, "too_close_to_tell": 24}, "mean_difference": -0.149, "mean_absolute_difference_as_percent_of_the_mean_size": 10.2, "mean_absolute_difference_in_changes_between_members_as_percent_of_their_mean_size": 21.0}, "r²SCAN+rVV10 against HSE06": {"on_each_member's_sign": {"agree": 12, "disagree": 0}, "on_each_pair's_order": {"agree": 47, "disagree": 0, "too_close_to_tell": 19}, "mean_difference": -0.0217, "mean_absolute_difference_as_percent_of_the_mean_size": 3.8, "mean_absolute_difference_in_changes_between_members_as_percent_of_their_mean_size": 11.6}, "r²SCAN against HSE06": {"on_each_member's_sign": {"agree": 4, "disagree": 0}, "on_each_pair's_order": {"agree": 5, "disagree": 0, "too_close_to_tell": 1}, "mean_difference": -0.132, "mean_absolute_difference_as_percent_of_the_mean_size": 6.5, "mean_absolute_difference_in_changes_between_members_as_percent_of_their_mean_size": 12.9}}}]}